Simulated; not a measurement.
{"film": "amorphous In₂O₃ (in cells of 150 atoms)", "defect": "one added H", "series": "Added H atoms in amorphous In₂O₃ (in cells of 150 atoms), from site to site", "method": "Plane-wave PAW DFT in our DFT code, at the one k-point (¼, ¼, ¼) and at the film's own fixed lattice. r²SCAN found the structures, with the middle of a smooth cutoff at 330 eV in the searches and then at 540 eV. HSE06, DD-PBE0 and HISS are single points at those structures, at 510 eV. DD-PBE0 has 1/ε∞ = 0.238 of exact exchange, by the film's calculated ε∞, and HISS is a double range-separated hybrid. An even number of electrons was relaxed without spin, and then tested for a lower magnetic state in r²SCAN, but in the hybrids only at saddles with a narrow gap. \"HSE06, relaxed\" is no single point, but has each structure converged again in HSE06. At each charge DFT relaxed starting structures about the site, and for a full shell that stayed there a learned potential proposed more. The lowest form at the site was taken, which needn't be the lowest in the cell. Where hops were searched, it then settled, step by step, into any lower minimum that it reaches with its electrons kept, either over less than 0.2 eV or, if that minimum is no hop away, by a way no higher than its lowest hop. Values are for the settled form unless they say otherwise. H was searched throughout one sphere, of radius 3.5 Å about an O, so its forms lie at different places. At +1 it's a hydroxyl. At −1 it was searched as H⁻ on metal, and separately as a hydroxyl beside two electrons that metals trap within 4.2 Å of the H, and a level takes the lower of those in each method unless it says otherwise. That second search mostly began by drawing two metals together as the O between them made way, or by making room for a lone pair on any Sn, Sb or Ge. It had no learned potential, hops or settling, so how fast its form arises is unknown, and charge 0 wasn't started from it. A hop moves an O or H by over 1.5 Å to another site, or changes what an H is bonded to. It keeps any trapped electrons at every minimum and saddle on its way, and in r²SCAN has a barrier back of at least 0.15 eV. Its barrier is r²SCAN's highest saddle over the start, with no zero-point energy or correction for images. Where it has several, those within 0.1 eV of that one were tested too, and some lower ones, as where its prefactor is large. Its rate adds the waiting time over any of them that lengthens the wait by a quarter or more in some method. An untested one may still be the slowest. A rate is along that one way, and counts no time in any minimum but the start. A hop's end may fall further. A single hop may be undone, so these aren't the activation energies of diffusion. Climbing-image nudged elastic bands (NEBs) ran towards the likeliest neighbouring minima. A saddle was sought at each hump, and any that converged was relaxed down both sides, until saddles, or NEBs with no hump, joined the two ends, or a few rounds had run. The lowest hops found are given, with each sort of end in turn. Rates are from harmonic transition-state theory with quantum modes and no thermal expansion, times Skodje and Truhlar's tunnelling factor for a parabolic barrier. A prefactor is one saddle's rate divided by exp(−barrier/kT), so it includes the zero-point energy, which the barrier leaves out. Every method's rate has r²SCAN's prefactor, in which any other mode within 15 cm⁻¹ of zero counts as 15. The modes are the whole cell's, at the lower cutoff. Structures and charges are r²SCAN's. A metal counts as bonded to O and to H within 2.65 and 2.45 Å for In. A bond to O is broken or made if it passes that by 0.15 Å on both sides. Coordinates are in Å from the O, the vacant site, the H or the middle of two H.", "film's_making": "The film is modelled by 6 cubic and periodic cells of 150 atoms, with no surface and no hydrogen of their own. They're fully oxidised (In at +3), so no cation dopes them, and they have no carriers. A learned potential cooled each from a melt, at 30 K/ps from 1,900 to 700 K, at no pressure. 6 more of this film's cells were dropped for beginning to crystallise. r²SCAN relaxed the cells to zero pressure, though a cube keeps a shear stress, mostly of 1 to 2 GPa, and aged them: it put a vacancy (neutral, and +2) or a proton at each O, or a hydride beside each metal atom, relaxed, undid that and relaxed again, and kept forms that were over 0.04 eV lower with no O–O or metal–metal bond. A wider search can still find lower ones. A sputtered or ALD film isn't made so, and its structure may differ.", "known_errors": "A random sample of defects was repeated, across some tens of amorphous oxides of In or Sn with various other cations. At the same structures, 55 r²SCAN barriers differed in VASP by 0.04 eV (root mean square; 5% of their mean). Against the RPA at the same structures, 227 barriers differed by 14% of their mean in r²SCAN, 8% in HSE06, 7% in DD-PBE0 and 18% in HISS (root mean squares). On average r²SCAN's were 7% lower, and HISS's 7% higher. The following tests are of the same methods in amorphous In–Ga–Zn oxides, and not in this film. At 34 sites r²SCAN's search was repeated with twice the effort and another seed. Of their 50 lowest barriers, 37 stayed within 0.05 eV. The rest moved by a median of 24%, and three several-fold, mostly as the defect began in another form. At the full cutoff and with opposite finite differences, 12 hops' r²SCAN prefactors moved by 0.08 of a decade (root mean square; 20%), but the harmonic approximation itself wasn't tested. Converged again in cells eight times as large, in r²SCAN at the lower cutoff, 61 barriers moved by 0.10 eV (root mean square; 12% of their mean), and most where the defect rearranges the film widely. Nine more had saddles whose filled level lay over r²SCAN's conduction edge or within 0.3 eV of it, and at least four of those ionised. Even with their electrons kept at the defect, the nine fell by 25% on average (17% in HSE06 at those structures), and two by over 75%. ", "lab_check": "Nothing that this method gives for defects in this film has been checked against measurements. Against six measured amorphous oxides with Sn or Mg, HSE06's gaps were on average 31% too narrow, and HISS's and DD-PBE0's 12 and 15% off (root mean squares). What follows is of the same method in oxides of In, Ga and Zn alone. We found no measurement of single hops in a film, or of H⁻'s, so only H⁺'s long-range diffusion was tested. For H⁺ in crystalline In₂O₃, HSE06's diffusivity at 450 °C was 6 times the measured one, within our bar of 30 times, but its activation energy was 44% (0.21 eV) too high, which misses our bar of 25%. In amorphous InGaZnO₄, HSE06's diffusivity (a geometric mean of eight cells) was off from four measured ones by a factor of 12 (from the logarithms' root mean square), within the bar of 30, being about 12 times too low at 100 °C and 19 times too high at 400. Its activation energy was 54% (0.44 eV) over the slope through those four, which misses the bar of 25%, and the other methods' were 46 to 68% over. The search was widened after the first comparison, in which HSE06 had a factor of 14 and 61%. The four are from one study, by way of a later paper's figure, of films rich in H whose ratio we took to be 1:1:1, and don't lie on one line: deuterium's slope up to 200 °C is 0.89 eV, and H's from 300 °C is 1.29. In crystalline ZnO, where we set no bar as measured slopes disagree, HSE06's diffusivity at 300 °C was about 85 times two measured ones, which traps may lower. Models of films' anneals and transistors' drift that were built on like calculations have missed their tests against measurements.", "cell": {"atoms": "In60 O90", "side_Å": 12.61, "film's_density_g/cm³": 7.01}, "site": "cell 2, site 137, an O that was chosen at random, apart from its cell's others", "charges": [{"charge": "+1", "start": {"hydrogen_is": "a hydroxyl", "hydrogen": [{"nearest_O_Å": 0.972, "next_O_Å": 2.12, "between_those_O_Å": 2.82, "nearest_O's_metals": "In at 2.12 Å (5 O), In at 2.17 Å (5 O), In at 2.39 Å (6 O)", "Bader_charge_e": 0.58}]}, "search": "17 relaxations at neighbouring places, 30 NEBs and 29 saddles", "hops": [{"hop": "the proton moves to another O", "saddles_on_the_way": 2, "H_moves_Å": [2.5], "film's_change": {"furthest_move": "O by 1.00 Å", "move_over_0.5_Å": "4 O", "bonds_broken": "2 In–O", "bonds_made": "4 In–O"}, "saddle": {"its_unstable_mode_moves_most": "H", "hydrogen": [{"nearest_O_Å": 1.214, "next_O_Å": 1.24, "between_those_O_Å": 2.4, "nearest_O's_metals": "In at 2.08 Å (5 O), In at 2.23 Å (6 O), In at 2.29 Å (6 O)", "Bader_charge_e": 0.6}], "atoms_within_3.5_Å_of_the_moving_H_xyz": "H 0.00 0.00 0.00; O 0.52 0.36 -1.03; O -0.83 -0.55 0.73; In -1.31 -0.98 -1.32; In 0.22 -0.25 2.45; O 1.93 0.78 1.47; In 0.19 2.41 -1.30; In 2.68 0.55 -0.49; O 0.08 -2.61 -1.28; O -1.37 2.75 0.09; O -2.87 0.50 -1.25; O 2.89 -1.62 -0.78", "imaginary_wavenumber_cm⁻¹": 936}, "end": {"hydrogen_is": "a hydroxyl", "hydrogen": [{"nearest_O_Å": 0.988, "next_O_Å": 1.81, "between_those_O_Å": 2.67, "nearest_O's_metals": "In at 2.13 Å (5 O), In at 2.30 Å (6 O), In at 2.34 Å (6 O)", "Bader_charge_e": 0.6}]}, "end_over_the_start_eV": {"r²SCAN": 0.58, "HSE06": 0.51, "DD-PBE0": 0.52, "HISS": 0.46, "HSE06, relaxed": 0.52}, "barrier_eV": {"r²SCAN": 0.77, "HSE06": 0.74, "DD-PBE0": 0.75, "HISS": 0.76, "HSE06, relaxed": 0.75}, "barrier's_range_across_methods": {"eV": 0.04, "percent_of_their_mean": 5}, "zero-point_change_eV": -0.11, "rates": {"100 °C": {"prefactor_THz": 54.0, "log10_of_the_rate_per_second": {"r²SCAN": 3.3, "HSE06": 3.8, "DD-PBE0": 3.6, "HISS": 3.5, "HSE06, relaxed": 3.6}, "range_in_decades": 0.5, "H's_rate_over_D's": 4.5}, "250 °C": {"prefactor_THz": 16.0, "log10_of_the_rate_per_second": {"r²SCAN": 5.8, "HSE06": 6.1, "DD-PBE0": 6.0, "HISS": 5.9, "HSE06, relaxed": 6.0}, "range_in_decades": 0.3, "H's_rate_over_D's": 3.0}, "400 °C": {"prefactor_THz": 8.7, "log10_of_the_rate_per_second": {"r²SCAN": 7.2, "HSE06": 7.4, "DD-PBE0": 7.3, "HISS": 7.2, "HSE06, relaxed": 7.3}, "range_in_decades": 0.3, "H's_rate_over_D's": 2.4}}}, {"hop": "the proton moves to another O", "saddles_on_the_way": 2, "H_moves_Å": [2.49], "film's_change": {"furthest_move": "O by 0.93 Å", "move_over_0.5_Å": "2 O", "bonds_broken": "1 In–O", "bonds_made": "2 In–O"}, "saddle": {"its_unstable_mode_moves_most": "H", "hydrogen": [{"nearest_O_Å": 1.24, "next_O_Å": 1.25, "between_those_O_Å": 2.46, "nearest_O's_metals": "In at 2.20 Å (6 O), In at 2.33 Å (6 O), In at 2.35 Å (6 O)", "Bader_charge_e": 0.57}], "atoms_within_3.5_Å_of_the_moving_H_xyz": "H 0.00 0.00 0.00; O -0.98 0.16 -0.75; O 0.96 -0.49 0.63; In 0.21 -1.86 -0.96; In -1.50 1.62 0.82; O -1.74 -0.41 1.73; O 1.54 -0.57 -2.00; In 0.45 -0.25 2.71; In 2.70 0.23 -0.56; O 0.08 1.87 2.17; In -2.87 -1.02 -0.06; O -1.52 -2.81 -0.10; O -0.56 3.12 -0.51; O 2.61 2.13 0.34", "imaginary_wavenumber_cm⁻¹": 1137}, "end": {"hydrogen_is": "a hydroxyl", "hydrogen": [{"nearest_O_Å": 0.97, "next_O_Å": 2.25, "between_those_O_Å": 2.88, "nearest_O's_metals": "In at 2.21 Å (6 O), In at 2.31 Å (6 O), In at 2.38 Å (5 O)", "Bader_charge_e": 0.53}]}, "end_over_the_start_eV": {"r²SCAN": 0.28, "HSE06": 0.22, "DD-PBE0": 0.23, "HISS": 0.2, "HSE06, relaxed": 0.22}, "barrier_eV": {"r²SCAN": 0.83, "HSE06": 0.82, "DD-PBE0": 0.83, "HISS": 0.89, "HSE06, relaxed": 0.82}, "barrier's_range_across_methods": {"eV": 0.08, "percent_of_their_mean": 9}, "zero-point_change_eV": -0.11, "rates": {"100 °C": {"prefactor_THz": 230.0, "log10_of_the_rate_per_second": {"r²SCAN": 3.2, "HSE06": 3.3, "DD-PBE0": 3.2, "HISS": 2.3, "HSE06, relaxed": 3.3}, "range_in_decades": 1.1, "H's_rate_over_D's": 6.0}, "250 °C": {"prefactor_THz": 53.0, "log10_of_the_rate_per_second": {"r²SCAN": 5.8, "HSE06": 5.8, "DD-PBE0": 5.8, "HISS": 5.1, "HSE06, relaxed": 5.9}, "range_in_decades": 0.8, "H's_rate_over_D's": 3.3}, "400 °C": {"prefactor_THz": 27.0, "log10_of_the_rate_per_second": {"r²SCAN": 7.2, "HSE06": 7.3, "DD-PBE0": 7.2, "HISS": 6.7, "HSE06, relaxed": 7.3}, "range_in_decades": 0.6, "H's_rate_over_D's": 2.5}}}, {"hop": "the proton moves to another O", "saddles_on_the_way": 2, "at_the_highest": "H turns on its O", "H_moves_Å": [2.79], "film's_change": {"furthest_move": "O by 0.97 Å", "move_over_0.5_Å": "2 O", "bonds_broken": "1 In–O", "bonds_made": "3 In–O"}, "saddle": {"its_unstable_mode_moves_most": "H", "hydrogen": [{"nearest_O_Å": 0.963, "next_O_Å": 2.24, "between_those_O_Å": 3.15, "nearest_O's_metals": "In at 2.08 Å (5 O), In at 2.11 Å (5 O)", "Bader_charge_e": 0.52}], "atoms_within_3.5_Å_of_the_moving_H_xyz": "H 0.00 0.00 0.00; O 0.54 0.80 -0.01; In -1.05 -0.92 1.67; O -1.65 -1.38 -0.62; In 0.63 0.76 -2.12; O -2.26 0.79 1.05; O 0.31 -2.42 0.96; In 1.70 1.16 1.67; O 1.54 -1.14 -1.91; In 0.08 -2.55 -1.25; O 0.09 0.38 2.83; O -1.25 1.79 -1.89; In -2.89 0.44 -1.20", "imaginary_wavenumber_cm⁻¹": 521}, "end": {"hydrogen_is": "a hydroxyl", "hydrogen": [{"nearest_O_Å": 1.009, "next_O_Å": 1.64, "between_those_O_Å": 2.51, "nearest_O's_metals": "In at 2.20 Å (6 O), In at 2.30 Å (5 O), In at 2.36 Å (6 O), In at 2.63 Å (5 O)", "Bader_charge_e": 0.61}]}, "end_over_the_start_eV": {"r²SCAN": 0.55, "HSE06": 0.52, "DD-PBE0": 0.52, "HISS": 0.52, "HSE06, relaxed": 0.52}, "barrier_eV": {"r²SCAN": 0.92, "HSE06": 0.91, "DD-PBE0": 0.91, "HISS": 0.95, "HSE06, relaxed": 0.91}, "barrier's_range_across_methods": {"eV": 0.05, "percent_of_their_mean": 5}, "zero-point_change_eV": -0.03, "rates": {"100 °C": {"prefactor_THz": 50.0, "log10_of_the_rate_per_second": {"r²SCAN": 1.3, "HSE06": 1.4, "DD-PBE0": 1.4, "HISS": 0.8, "HSE06, relaxed": 1.4}, "range_in_decades": 0.6, "H's_rate_over_D's": 1.5}, "250 °C": {"prefactor_THz": 46.0, "log10_of_the_rate_per_second": {"r²SCAN": 4.8, "HSE06": 4.9, "DD-PBE0": 4.9, "HISS": 4.5, "HSE06, relaxed": 4.9}, "range_in_decades": 0.4, "H's_rate_over_D's": 1.4}, "400 °C": {"prefactor_THz": 45.0, "log10_of_the_rate_per_second": {"r²SCAN": 6.8, "HSE06": 6.9, "DD-PBE0": 6.9, "HISS": 6.5, "HSE06, relaxed": 6.8}, "range_in_decades": 0.3, "H's_rate_over_D's": 1.4}}}]}, {"charge": "−1", "start": {"hydrogen_is": "H on metal", "hydrogen": [{"nearest_O_Å": 2.423, "its_metals": "In at 1.75 Å (4 O), In at 2.03 Å (5 O)", "Bader_charge_e": -0.38}]}, "search": "22 relaxations at neighbouring places, 11 NEBs and 19 saddles", "ionising": "It can give electrons to the conduction band, as it becomes a hydroxyl. In r²SCAN the lowest such way found has its top 0.72 eV over the start. That is only an upper bound, and has no rate, since the band lies well over its true edge at this k-point.", "hops": [{"hop": "H moves among the metals", "saddles_on_the_way": 1, "H_moves_Å": [2.15], "film's_change": {"furthest_move": "O by 0.93 Å", "move_over_0.5_Å": "1 O", "bonds_broken": "2 In–O", "bonds_made": "1 In–O"}, "saddle": {"its_unstable_mode_moves_most": "H", "hydrogen": [{"nearest_O_Å": 2.143, "its_metals": "In at 1.75 Å (5 O)", "Bader_charge_e": -0.35}], "atoms_within_3.5_Å_of_the_moving_H_xyz": "H 0.00 0.00 0.00; In -0.21 0.59 -1.63; O 1.40 -1.22 1.07; O -2.14 1.05 -0.36; In -1.39 1.50 1.58; In 2.20 -1.30 -0.89; O 1.97 0.74 -1.72; O -0.52 -0.18 2.69; O 0.48 -1.75 -2.22; In -0.38 -2.18 1.98; In 1.68 0.47 2.48; O 0.72 2.31 1.96; O -1.58 -2.76 0.45; In -1.40 -2.57 -1.57; O -0.78 2.50 -2.15", "imaginary_wavenumber_cm⁻¹": 189}, "end": {"hydrogen_is": "H on metal", "hydrogen": [{"nearest_O_Å": 2.426, "its_metals": "In at 1.88 Å (5 O), In at 2.03 Å (6 O)", "Bader_charge_e": -0.46}]}, "end_over_the_start_eV": {"r²SCAN": 0.01, "HSE06": -0.02, "DD-PBE0": -0.01, "HISS": -0.06, "HSE06, relaxed": -0.02}, "barrier_eV": {"r²SCAN": 0.26, "HSE06": 0.28, "DD-PBE0": 0.27, "HISS": 0.31, "HSE06, relaxed": 0.28}, "barrier's_range_across_methods": {"eV": 0.05, "percent_of_their_mean": 18}, "zero-point_change_eV": -0.04, "rates": {"100 °C": {"prefactor_THz": 37.0, "log10_of_the_rate_per_second": {"r²SCAN": 10.1, "HSE06": 9.8, "DD-PBE0": 9.9, "HISS": 9.4, "HSE06, relaxed": 9.8}, "range_in_decades": 0.7, "H's_rate_over_D's": 1.3}, "250 °C": {"prefactor_THz": 32.0, "log10_of_the_rate_per_second": {"r²SCAN": 11.0, "HSE06": 10.9, "DD-PBE0": 10.9, "HISS": 10.5, "HSE06, relaxed": 10.8}, "range_in_decades": 0.5, "H's_rate_over_D's": 1.3}, "400 °C": {"prefactor_THz": 30.0, "log10_of_the_rate_per_second": {"r²SCAN": 11.5, "HSE06": 11.4, "DD-PBE0": 11.4, "HISS": 11.2, "HSE06, relaxed": 11.4}, "range_in_decades": 0.4, "H's_rate_over_D's": 1.2}}}]}], "note_on_the_runs": "A run of rough relaxations has up to four, with the time of all and the steps of the longest.", "run_times": ["rough r²SCAN relaxations of a search, in our DFT code, 11 runs (151 atoms): 79 to 951 s each on 4 vCPUs (AMD EPYC, Intel Xeon).", "rough r²SCAN bands, with their saddles and descents, in our DFT code, 41 runs (151 atoms): 179 to 5,084 s each on 4 vCPUs (AMD EPYC, Intel Xeon).", "r²SCAN saddle search and single point, in our DFT code, 5 runs (151 atoms): 161 to 240 s each on 8 vCPUs (AMD EPYC).", "single points in HSE06, DD-PBE0, HISS, with the search for lower states, in our DFT code, 8 runs (151 atoms): 561 to 2,188 s each on 16 vCPUs (AMD EPYC, Intel Xeon).", "HSE06 saddle search and single point, in our DFT code, 4 runs (151 atoms): 543 to 846 s each on 16 vCPUs (AMD EPYC).", "r²SCAN relaxation and single point, in our DFT code, 4 runs (151 atoms): 136 to 201 s each on 8 vCPUs (AMD EPYC).", "HSE06 relaxation and single point, in our DFT code, 4 runs (151 atoms): 337 to 599 s each on 16 vCPUs (AMD EPYC, Intel Xeon).", "the whole cell's rough r²SCAN force constants, by finite differences, in our DFT code, 6 runs (151 atoms): 158 to 185 s each on one H100."]}